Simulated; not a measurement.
{"formula": "CaCr2(PO4)2", "space_group": "P-1", "property": "Bader charges", "method": {"name": "r²SCAN+U (U = 1 eV on Cr), with Bader's analysis of the density", "program": "our DFT code", "known_error": "In our tests on over 100 crystals, our DFT code's and VASP's mean charges of an element differed by 0.01 e in the median, and by about 0.3 e at most, in perchlorates, where our DFT code's match a calculation with all the electrons."}, "notes": ["Sites are numbered by element in the order of the structure's list, and are given only where an element's atoms differ by 0.05 e or more.", "A Bader charge is not an oxidation state: in a salt it's usually smaller, and in an alloy it also counts how the atoms share the space.", "Our own script averages the atoms' charges, and gives any maximum of the density on a bond between two like atoms of a non-metal or metalloid to those atoms.", "The remaining notes are on the crystal's structure and ground state.", "In our tests on oxides, the gap in r²SCAN with a U missed measured ones by 0.5 eV on average, and was about as often too wide as too narrow.", "r²SCAN+U can choose the wrong magnetic order, or give one to a crystal that really has none.", "With a U, an order of the d orbitals can distort a crystal far more than it really does."], "values": {"mean_charges_e": {"Ca": 1.68, "Cr": 1.52, "P": 3.87, "O": -1.56}, "charges_of_unlike_sites_e": {"Cr1": 1.49, "Cr2": 1.5, "Cr3": 1.51, "Cr4": 1.5, "Cr5": 1.57, "O1": -1.58, "O2": -1.59, "O3": -1.55, "O4": -1.6, "O5": -1.56, "O6": -1.55, "O7": -1.57, "O8": -1.53, "O9": -1.56, "O10": -1.55, "O11": -1.56, "O12": -1.54, "O13": -1.57, "O14": -1.54, "O15": -1.54, "O16": -1.54}, "mean_basin_volumes_Å3": {"Ca": 12.1, "Cr": 11.5, "P": 2.8, "O": 14.9}}, "structure": {"cell": {"a": 5, "b": 9.129, "c": 14.685, "alpha": 90.59, "beta": 97.26, "gamma": 105.33}, "sites": [["Ca", "2i", 0.1692, 0.3379, 0.1369], ["Ca", "2i", 0.277, 0.8296, 0.6355], ["Cr", "1a", 0, 0, 0], ["Cr", "1g", 0, 0.5, 0.5], ["Cr", "2i", 0.3904, 0.2316, 0.5354], ["Cr", "2i", 0.3942, 0.7388, 0.0394], ["Cr", "2i", 0.4268, 0.7438, 0.2441], ["P", "2i", 0.1287, 0.9224, 0.3925], ["P", "2i", 0.2054, 0.4381, 0.8904], ["P", "2i", 0.3985, 0.4372, 0.3657], ["P", "2i", 0.4262, 0.9302, 0.8682], ["O", "2i", 0.0227, 0.5591, 0.1876], ["O", "2i", 0.0939, 0.3372, 0.9678], ["O", "2i", 0.1021, 0.3948, 0.3941], ["O", "2i", 0.1661, 0.8145, 0.4698], ["O", "2i", 0.187, 0.0814, 0.6238], ["O", "2i", 0.2388, 0.8819, 0.3062], ["O", "2i", 0.24, 0.8385, 0.7875], ["O", "2i", 0.2623, 0.8915, 0.9535], ["O", "2i", 0.2896, 0.0899, 0.4217], ["O", "2i", 0.2899, 0.1061, 0.1065], ["O", "2i", 0.3418, 0.6042, 0.9269], ["O", "2i", 0.4052, 0.6057, 0.552], ["O", "2i", 0.4141, 0.3475, 0.2811], ["O", "2i", 0.4539, 0.3845, 0.8584], ["O", "2i", 0.4824, 0.1031, 0.8564], ["O", "2i", 0.497, 0.6116, 0.3563]], "relaxed_in": "r²SCAN+U (U = 1 eV on Cr)", "starting_structure": "a calculated one from the Materials Project"}, "ground_state": {"method": "r²SCAN+U", "program": "our DFT code", "energy_above_hull_meV_per_atom": 41, "magnetic_order": "antiferromagnetic"}, "notes_on_the_results": {"notes": ["The remaining notes are on the crystal's structure and ground state.", "The crystal's relaxation began in space group C2/c with 52 atoms in the primitive cell, and didn't keep that symmetry."]}, "run_times": {"this_property": ["Our DFT code, r²SCAN+U single point with Bader charges (104 atoms, 50 k-points, spin-polarised): 9.5 min on 32 vCPUs (AMD EPYC)."]}}